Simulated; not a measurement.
{"formula": "Y2Ni3RhP4", "space_group": "P-4m2", "property": "orbital make-up of the electronic states", "method": {"name": "r²SCAN, with Löwdin's projections of the states", "program": "our DFT code", "known_error": "In our tests on 61 crystals, our DFT code and VASP agreed within 0.05 eV on a centre and 1 point on a share nine times in ten, but another choice of orbitals often changes a share by 10 to 60% of itself, and typically moves a centre by 0.1 eV, or by 0.3 for an early metal's d and 0.7 for a metal's p."}, "notes": ["Our DFT code projects the states on free atoms' orbitals, made orthogonal by Löwdin's method, and our own script averages over energy, so counts and shares are approximate.", "A shell's centre is the mean energy of the middle 80% of its filled states, over all its element's atoms, and its marks are the means around their 10% and 90% points. Its count includes its share of the bonds, so a formally empty shell has one too.", "Energies are from the Fermi level, and states are counted down to −12 eV, or −17 for Y 4d and P 3p. A shell may have gaps between its marks, so its centre is a mean and needn't be a level. Weight in a distant band can pull a mark far out, and the centre too.", "Densities of states are of both spins, and are converged to about 5%, except beside narrow peaks and in dips. Those at the Fermi level are averaged over about 0.1 eV, so beside a steep edge they take in its tail.", "The rest of the states lies in shells that aren't named, such as most elements' outer s, or in no orbital, as between the atoms. Most metals' empty p shells aren't projected on, so their neighbours' counts and shares take in part of that weight.", "The d shell of Y is wide enough to take in part of the neighbours' states, so its weight in the filled states and at the Fermi level can be too high."], "caution": "The crystal's structure or ground state is in some doubt; see the notes after the results.", "values": {"filled_shells": {"Y 4d": {"electrons_per_atom": 2.3, "centre_eV": null, "lower_mark_eV": null, "upper_mark_eV": -0.7}, "Ni 3d": {"electrons_per_atom": 8.8, "centre_eV": -2.83, "lower_mark_eV": -5.0, "upper_mark_eV": -1.3}, "Rh 4d": {"electrons_per_atom": 8.3, "centre_eV": -3.43, "lower_mark_eV": -5.9, "upper_mark_eV": -1.1}, "P 3p": {"electrons_per_atom": 3.7, "centre_eV": -4.99, "lower_mark_eV": -7.3, "upper_mark_eV": -1.5}}, "states_at_the_fermi_level_per_eV_per_atom": 0.37, "mean_states_per_eV_per_atom_in_ranges_from_the_fermi_level": {"−1.5 to 0 eV": 0.46, "−0.3 to 0 eV": 0.39, "0 to 0.3 eV": 0.43, "0 to 1.5 eV": 0.36}, "shares_at_the_fermi_level_percent": {"Ni 3d": 34, "P 3p": 22, "Rh 4d": 22, "Y 4d": 15, "the rest": 7}, "states_at_the_fermi_level_per_eV_per_atom_of_its_element": {"Y 4d": 0.28, "Ni 3d": 0.42, "Rh 4d": 0.8, "P 3p": 0.2}}, "structure": {"cell": {"a": 4.002, "c": 9.126}, "sites": [["Y", "2g", 0, 0.5, 0.2592], ["Ni", "1a", 0, 0, 0], ["Ni", "2g", 0, 0.5, 0.6144], ["Rh", "1b", 0.5, 0.5, 0], ["P", "1c", 0.5, 0.5, 0.5], ["P", "1d", 0, 0, 0.5], ["P", "2g", 0, 0.5, 0.8614]], "relaxed_in": "r²SCAN", "starting_structure": "a calculated one from the Alexandria database"}, "ground_state": {"method": "r²SCAN", "program": "our DFT code", "energy_above_hull_meV_per_atom": 56, "magnetic_order": "ferromagnetic", "kind_of_order_is_decided_in_this_method": false}, "notes_on_the_results": {"notes": ["Part of Y 4d lies far down, among the s bands, which pull its lower mark down to −10.3 eV, and can pull its centre too, which comes out at −3.68 eV, so neither is given as a value.", "Within 1.5 eV of the Fermi level the density of states, per eV and atom and averaged over about 0.1 eV, is highest (0.65) at the lower end of that range. Within 1.5 eV of the Fermi level it is lowest (0.20) at +1.20 eV.", "The remaining notes are on the crystal's structure and ground state.", "The magnetic order is undecided, since the lowest states are too close to rank with confidence. DFT often gives a metal weak moments that the real one lacks, so this one's may not be real."]}, "run_times": {"this_property": ["Our DFT code, r²SCAN single point with density of states (10 atoms, 324 k-points, 2,048-point k-mesh for the density of states, spin-polarised): 76 s on 16 vCPUs (AMD EPYC)."]}}